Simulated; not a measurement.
{"formula": "ScN", "space_group": "Fm-3m", "property": "relaxed structure and formation energy", "method": {"name": "r²SCAN", "program": "dft", "known_error": "On compounds other than oxides and halides in our tests, it missed measured formation enthalpies by 0.06 eV per atom and volumes by 1.6% on average. Its competing phases and elements may have used one too. Put on one zero, their energies agreed within 0.13 meV per atom in nine of ten, but about one magnetic run in fifty ended in another state."}, "notes": ["A learned potential took the relaxation's first steps, and DFT finished it. No distortion of lower symmetry was looked for, except any that an order of spins or orbitals brings, so the crystal may be unstable against one.", "The hull is built from a list of measured and predicted phases of these elements, in the same method. Most of those were relaxed by a learned potential and then loosely by DFT, which in a few left the potential's cell as it was.", "In our tests the cohesive energies of 22 transition metals missed by 0.4 eV per atom on average, and a compound carries its elements' errors in proportion.", "The formation energy is relative to hcp Sc (ferromagnetic in r²SCAN, unlike the real metal; the moments lower that metal by about 40 meV per Sc atom) and N₂ molecules.", "Our list of phases has no other structure of this formula, so none was compared."], "caution": "Some of these results are doubtful; see the notes after them.", "structure": {"cell": {"a": 4.498}, "sites": [["Sc", "4a", 0, 0, 0], ["N", "4b", 0.5, 0.5, 0.5]], "relaxed_in": "r²SCAN", "before_relaxation": {"source": "a measured one from the Crystallography Open Database", "space_group": "Fm-3m", "cell": {"a": 4.5}, "sites": [["Sc", "4a", 0, 0, 0], ["N", "4b", 0.5, 0.5, 0.5]]}}, "values": {"formation_energy_eV_per_atom": -2.18, "energy_above_hull_meV_per_atom": 0, "cohesive_energy_eV_per_atom": 6.59, "band_gap_eV": 0.33, "gap_is_direct": false, "least_direct_gap_eV": 1.29, "density_g_per_cm3": 4.3, "volume_Å3_per_atom": 11.38, "magnetic_order": "none", "dimensions_of_bonding": 3, "is_polar": false, "nearest_neighbours_Å": {"Sc–N": 2.25}, "neighbours": {"Sc": "6 N at 2.25 Å and 12 Sc at 3.18 Å [ScN₆ octahedron]", "N": "6 Sc at 2.25 Å"}, "lowest_mixture_of_other_formulas": [{"formula": "Sc39N34", "space_group": "P-3m1", "share_of_atoms": 0.936, "formation_energy_eV_per_atom": -2.028, "structure_is_from": "the Materials Project"}, {"formula": "N2", "space_group": "Pa-3", "share_of_atoms": 0.064, "formation_energy_eV_per_atom": -0.016, "structure_is_from": "the Materials Project"}], "energy_above_that_mixture_meV_per_atom": -280}, "measured": ["Measured at an unlisted temperature: a = 4.500 Å (Schuster and Bauer, Journal of the Less-Common Metals 109, 345, 1985; COD 1539297). The relaxed volume is 0.1% smaller.", "The measured band gap is 0.9 ± 0.1 eV, an indirect gap, at room temperature, by tunnelling spectroscopy and optical absorption, on a film, taken here to be of the form with space group Fm-3m (AL-Brithen et al., 2004).", "The measured least direct gap is 2.15 eV, at an unstated temperature, by optical absorption, on a film (quoted by Constantin et al., arXiv:cond-mat/0405614, 2004).", "The measured electron mobility is 284 cm²/(V s), with 3.7 × 10¹⁸ electrons per cm³, at room temperature, on a film (quoted by Dinh and Brandt, arXiv:2312.07600, 2023).", "The measured binding energy of the core level of its Sc atoms is 399.1 eV, for the 2p3/2 line, counted from the valence band's top, by x-ray photoemission, on a film (King et al., Applied Physics Letters, 2014).", "A measured gap includes the effects of vibrations and of spin–orbit coupling, which usually narrow it, and an optical one is lower again by the exciton's binding. Where the gap is indirect, a value that isn't said to be direct or indirect may be the lowest direct gap.", "Measured: band gap 0.9 eV.", "Measured: cohesive energy 6.7 eV per atom (rock-salt).", "Measured: density 4.21 g/cm³ (cubic, theoretical (fully dense) density).", "Measured: density 4.21 g/cm³ (cubic, theoretical density).", "Measured: density 4.34 g/cm³ (NaCl type, 298 K).", "Measured: formation enthalpy -285 kJ/mol (298 K).", "Measured: formation enthalpy -67.5 kcal/mol.", "Measured: smallest direct gap 2.1 eV (rock-salt).", "Measured: volume 11.46 Å³/atom (diffraction).", "Measured: volume 11.39 Å³/atom (diffraction).", "Measured: volume 10.94 Å³/atom (diffraction)."], "notes_on_the_results": {"notes": ["With a gap as narrow as this crystal's, r²SCAN can put the wrong valley lowest, as it does in Ge.", "Through its 6 N, Sc shares edges with 12 Sc, and corners with 6 Sc (Sc–N–Sc 180°).", "The relaxed crystal is itself among the listed phases, one from the Materials Project, and the Materials Project or the COD lists a sample in its space group.", "No moments survive from a start with parallel spins.", "The band gap is indirect, from Γ to X. The least direct gap lies at X.", "In r²SCAN, a gap as narrow as this crystal's is often half the real one, or less."]}, "run_times": {"relaxation_and_ground_state": ["r²SCAN single point, 5 runs (2 atoms): from 2 s (7×7×7 k-mesh, spin-polarised) to 2 s (8×8×8 k-mesh, light settings) on 4 vCPUs (AMD EPYC), summing to 10 s.", "r²SCAN relaxation (2 atoms, 9×9×9 k-mesh, 4 steps): 2 s on 4 vCPUs (AMD EPYC).", "r²SCAN single point with band energies, 2 runs (2 atoms, 10×10×10 k-mesh): 2 s (bands at 12 k-points) and 3 s (bands at 177 k-points) on 4 vCPUs (AMD EPYC).", "Together these used 68 vCPU-seconds."]}}